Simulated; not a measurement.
{"formula": "Sr3Te2S", "space_group": "P-3m1", "property": "effective masses", "method": {"name": "r²SCAN+rVV10 without spin–orbit coupling or phonons, as the bare bands' conductivity masses, averaged over each edge's carriers at 300 K", "program": "The DFT code and BoltzTraP2 26.3.1", "known_error": "In our tests against HSE06 with spin–orbit coupling, r²SCAN's mean masses were 8% off for the electrons of 12 semiconductors and 13% off for the holes of nine, which were mostly too light."}, "notes": ["A carrier's mass is the harmonic mean over directions.", "The distance to the next band is the least at one k-point, among the states within 0.1 eV of the edge.", "Spin–orbit coupling on its heavy atoms can change the masses markedly.", "Spin–orbit coupling splits a degenerate valence top, and can make the holes' density-of-states mass lighter.", "The remaining notes are on the crystal's structure and ground state.", "The gap in r²SCAN+rVV10 is typically 20 to 30% too narrow, by our tests.", "With spin–orbit coupling a gap in r²SCAN+rVV10 is usually too narrow, so it needn't be nearer the real one than the gap without."], "structure": {"cell": {"a": 4.55, "c": 11.216}, "sites": [["Sr", "1a", 0, 0, 0], ["Sr", "2d", "1/3", "2/3", 0.3537], ["Te", "2d", "1/3", "2/3", 0.8233], ["S", "1b", 0, 0, 0.5]], "relaxed_in": "r²SCAN+rVV10", "starting_structure": "a calculated one from the Open Quantum Materials Database"}, "values": {"electron_mass_mₑ": 0.38, "electron_masses_by_direction_mₑ": {"in the ab plane": 0.38, "along c": 0.39}, "electron_density_of_states_mass_mₑ": 0.96, "effective_density_of_conduction_states_at_300_K_per_cm3": 2.4e+19, "conduction_bottom_at": "M", "distance_to_the_next_conduction_band_eV": 1.4, "hole_mass_mₑ": 0.7, "hole_masses_by_direction_mₑ": {"in the ab plane": 0.57, "along c": 1.2}, "hole_density_of_states_mass_mₑ": 1.1, "effective_density_of_valence_states_at_300_K_per_cm3": 3e+19, "valence_top_at": "Γ", "distance_to_the_next_valence_band_eV": 0.0}, "ground_state": {"method": "r²SCAN+rVV10", "program": "dft", "energy_above_hull_meV_per_atom": 37, "magnetic_order": "none"}, "notes_on_the_results": {"notes": ["Two bands meet at the valence top."]}, "run_times": {"this_property": ["r²SCAN+rVV10 single point with band energies (6 atoms, 50 k-points, bands at 31 k-points): 8 s on 4 vCPUs (AMD EPYC).", "r²SCAN+rVV10 single point with band energies, 5 runs (6 atoms, 50 k-points): from 7 s (bands at 250 k-points) to 13 s (bands at 320 k-points) on 16 vCPUs (AMD EPYC), summing to 44 s.", "BoltzTraP2, band interpolation and Boltzmann transport (6 atoms, 4 bands, 656 irreducible k-points): 15 s on 4 vCPUs (Intel Xeon).", "Together these used 13 vCPU-minutes."]}}